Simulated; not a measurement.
{"formula": "Zr3Ta2Ge3", "space_group": "P6_3/mcm", "property": "plasma frequency and Fermi velocity", "method": {"name": "r²SCAN", "program": "The DFT code and BoltzTraP2 26.3.1", "known_error": "In our tests on 28 metals, its plasma frequencies missed the measured ones by 13% in the median and were mostly too high, most of all in the magnets Fe and FeSn, at 1.7 and 2.6 times the measured."}, "notes": ["BoltzTraP2 interpolated the bands from 14564 irreducible k-points. The sums over the Fermi surface are at 300 K, without spin–orbit coupling. The plasma frequency is Drude's, unscreened. All electrons are taken to have one mean free path λ, which isn't calculated. Correlations that make electrons heavier are left out."], "caution": "Some of these results are doubtful; see the notes after them.", "values": {"plasma_frequency_eV": 2.62, "rms_fermi_velocity_1e5_m_per_s": 3.0, "resistivity_times_mean_free_path_1e-16_ohm_m2": 24.5, "lowest_plasma_frequency_eV": 2.02, "highest_plasma_frequency_eV": 3.54, "resistivity_times_mean_free_path_along_best_axis_1e-16_ohm_m2": 16.4, "resistivity_times_mean_free_path_along_worst_axis_1e-16_ohm_m2": 32.6}, "structure": {"cell": {"a": 7.924, "c": 5.437}, "sites": [["Zr", "6g", 0.2568, 0, 0.25], ["Ta", "4d", "1/3", "2/3", 0], ["Ge", "6g", 0.6089, 0, 0.25]], "relaxed_in": "r²SCAN", "starting_structure": "a calculated one from the Alexandria database"}, "ground_state": {"method": "r²SCAN", "program": "dft", "energy_above_hull_meV_per_atom": 33, "magnetic_order": "none"}, "notes_on_the_results": {"notes": ["The plasma frequency is 2.02 eV in the ab plane and 3.54 along c, with a root mean square of 2.62. On their own k-mesh, these sums have 0.54 states per eV and atom at the Fermi level.", "The resistivity times λ is 32.6 × 10⁻¹⁶ Ω m² in the ab plane and 16.4 along c, with a harmonic mean of 24.5.", "These figures aren't quite converged: between the two densest k-meshes that were used, the lowest, the middle and the highest plasma frequency differ by 0.00, 0.00 and 0.28 eV, and their root mean square by 5%."]}, "run_times": {"this_property": ["r²SCAN single point with band energies, 33 runs (16 atoms, 175 k-points): from 8 s (bands at 35 k-points) to 84 s (bands at 1,214 k-points) on 16 vCPUs (AMD EPYC), summing to 29 min.", "BoltzTraP2, band interpolation and Boltzmann transport, 6 runs (16 atoms, 8 bands): from 3 s (35 irreducible k-points) to 86 s (2,700 irreducible k-points) on 4 vCPUs (AMD EPYC), summing to 1.9 min.", "BoltzTraP2, band interpolation and Boltzmann transport, 2 runs (16 atoms, 8 bands): 6.0 min (7,280 irreducible k-points) and 28 min (14,564 irreducible k-points) on 32 vCPUs (AMD EPYC).", "Together these used 26 vCPU-hours."]}}